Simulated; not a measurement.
{"formula": "AcRhSbO", "space_group": "P4/nmm", "property": "optical response and colour of a metal", "method": {"name": "r²SCAN", "program": "dft", "known_error": "In our tests on 21 metals, its reflectance near 633 nm missed the measured one by 4 percentage points in the median, but by 19 to 28 in copper, TiN and AuAl₂, and in an earlier test by 38 in VN."}, "notes": ["The spectrum is that of independent particles, without local fields or spin–orbit coupling. The free electrons' damping isn't calculated, but taken as 0.1 eV. The transitions between bands are smeared by 0.1 eV, and their lifetimes, which would smooth peaks and dips, are left out.", "A reflectance is a flat surface's at normal incidence, and the colour is that of its mirror reflection in daylight. They and ε are means over polarisations. The film is free-standing and has that mean ε, and the sunlight is AM1.5G. The sphere is far smaller than the wavelength, and a value for a range is a mean over photon energy. The dip is the lowest clear local minimum from 390 to 750 nm, and its place is only rough.", "These are the figures of the magnetic order that is given, and can change much with that order. The plasma energy and colour can be far off if the moments are false.", "The lowest plasmon is taken as the first energy at which ε₁ rises through zero with an ε₂ under 2, or under 5 if that zero is sharp. The strongest peak of energy loss can lie far higher. Over 8 eV ε₁ often grazes zero, so the plasmon can be many eV wide, and another zero could have counted. Its energy hasn't been tested against measurement."], "caution": "The crystal's structure or ground state is in some doubt; see the notes after the results.", "values": {"unscreened_plasma_energy_of_free_electrons_eV": 3.24, "least_unscreened_plasma_energy_over_polarisations_eV": 0.25, "polarisation_of_plasmon_and_onset": "across c", "lowest_plasmon_eV": 13.89, "interband_onset_eV": null, "reflectance_percent": {"450 nm": 29, "550 nm": 39, "633 nm": 42, "650 nm": 40}, "permittivity_at_633_nm": {"ε1": 9.8, "ε2": 13}, "dip_in_reflectance": {"wavelength_nm": 450, "reflectance_percent": 29}, "interband_ε2": {"0.5 eV": 7.2, "0.75 eV": 7.6, "1 eV": 7.7, "1.25 eV": 3.1, "1.5 eV": 2.5, "2 eV": 13, "3 eV": 8.5, "5 eV": 6.6}, "colour_CIELAB": {"L*": 69, "a*": 2, "b*": 11, "C*": 11}, "sunlight_absorbed_by_an_opaque_piece_percent": 61, "daylight_through_a_10_nm_film_percent": 40, "width_of_hyperbolic_range_eV": 0.42, "absorption_of_a_small_sphere_in_water_um2_per_um3": {"400 to 700 nm": 15, "700 to 1350 nm": 8.2}, "mean_interband_ε2_from_800_to_2500_nm": 5.7}, "structure": {"origin_choice": 2, "cell": {"a": 4.353, "c": 9.11}, "sites": [["Ac", "2c", 0.25, 0.25, 0.3664], ["Rh", "2a", 0.75, 0.25, 0], ["Sb", "2c", 0.25, 0.25, 0.8458], ["O", "2b", 0.75, 0.25, 0.5]], "relaxed_in": "r²SCAN", "starting_structure": "a calculated one from the Alexandria database"}, "ground_state": {"method": "r²SCAN", "program": "dft", "energy_above_hull_meV_per_atom": 0, "magnetic_order": "ferromagnetic", "kind_of_order_is_decided_in_this_method": false}, "notes_on_the_results": {"notes": ["The free electrons' plasma energy is 3.24 eV (4.0 across c and 0.3 along c). The plasmon is given for light polarised across c, where the crystal conducts best. That polarisation's ε₁ first rises through zero at 1.34 eV, but with an ε₂ of 4.2 that is too damped to count as a plasmon. With such a loss a zero counts only if its width is under a fifth of its energy, and this one's width is 0.31 eV. The lowest zero that is sharp, or has little loss, is the plasmon at 13.89 eV. By axis, the lowest plasmons are: none under 8 eV (a zero at 1.34 eV is too damped) across c and 5.66 eV along c.", "Up to 8 eV, the mean ε₂ of the transitions between bands has local peaks of 9.3 at 0.9 eV, 13 at 2.0 eV, 9.3 at 3.1 eV and 7.7 at 4.4 eV. For light polarised across c, the ε₂ of the transitions between bands is already over 1 at 0.3 eV, the lowest energy that is looked at, so no onset is given. A clear window, in which it stays under 1 just above the plasmon, is looked for only where the plasmon lies under 5 eV.", "At 633 nm, depending on the polarisation, it reflects 45% across c and 37% along c, a contrast of 7 points by the unrounded values.", "Between 0.5 and 5 eV, a small sphere of it in water absorbs with its most prominent peak at 1.26 eV, where its cross-section for each volume is 18 μm² per μm³ and ε is −2.3 + 4.8i for the polarisation that absorbs most. By 5 eV that cross-section has risen further, to 44. The sphere's plasmon needs ε₁ near −3.5 and a small ε₂.", "From 0.3 eV, the lowest energy that is looked at, to 0.72 eV the crystal is hyperbolic: ε₁ is negative for one polarisation and positive for another, and in both larger in size than ε₂. The loss matters least at 0.33 eV, where ε is −109 + 49i across c and 10 + 0.65i along c. Its upper end is set by the negative ε₁, and just beyond it ε is −14 + 15i across c.", "The remaining notes are on the crystal's structure and ground state.", "The magnetic order is undecided, since the lowest states are too close to rank with confidence. DFT often gives a metal weak moments that the real one lacks, so this one's may not be real."]}, "run_times": {"this_property": ["r²SCAN single point with independent-particle optics (8 atoms, 512 k-points, 84 empty bands, k·p interpolation between the k-points, spin-polarised): 54 min on 4 vCPUs (Intel Xeon)."]}}